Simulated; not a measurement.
{"formula": "Fe3Ni2", "space_group": "P4/mmm", "property": "relaxed structure and formation energy", "method": {"name": "r²SCAN", "program": "dft", "known_error": "On magnetic metals in our tests, it missed measured formation enthalpies by 0.08 eV per atom and volumes by 2% on average. Its competing phases and elements may have used one too. Put on one zero, their energies agreed within 0.13 meV per atom in nine of ten, but about one magnetic run in fifty ended in another state."}, "notes": ["A learned potential took the relaxation's first steps, and DFT finished it. No distortion of lower symmetry was looked for, except any that an order of spins or orbitals brings, so the crystal may be unstable against one.", "The hull is built from a list of measured and predicted phases of these elements, in the same method. Most of those were relaxed by a learned potential and then loosely by DFT, which in a few left the potential's cell as it was.", "In our tests the cohesive energies of 22 transition metals missed by 0.4 eV per atom on average, and a compound carries its elements' errors in proportion.", "The states at the Fermi level are averaged over about 0.1 eV.", "A label such as Fe1 counts that element's sites, in the structure's order.", "The formation energy is relative to ferromagnetic bcc Fe and ferromagnetic fcc Ni.", "Our list of phases has no other structure of this formula, so none was compared.", "The relaxed crystal is itself among the listed phases, one from the Materials Project.", "r²SCAN puts the magnetic metals Cr, Fe and Co too low in energy beside many of their compounds, so one that has been made can seem unstable, most of all where that element is among its competing phases. In our tests, the formation energies of CoSb, Co₂P, Zr₂Co, HfCo₂, FeGe, FeSi and Cr₃Si lay about 0.1 to 0.2 eV per atom above measured ones, but those of Pt's alloys with Cr or Fe (CrPt₃, FePt, FePt₃ and Fe₃Pt) lay about as far below.", "r²SCAN can give a metal moments that are too large, or that the real one lacks, and can choose the wrong order."], "values": {"formation_energy_eV_per_atom": -0.071, "energy_above_hull_meV_per_atom": 18, "cohesive_energy_eV_per_atom": 4.73, "band_gap_eV": 0.0, "states_at_fermi_level_per_eV_per_atom": 0.67, "unenhanced_sommerfeld_coefficient_mJ_per_K2_per_mol_of_atoms": 1.58, "density_g_per_cm3": 8.36, "volume_Å3_per_atom": 11.32, "magnetic_order": "ferromagnetic", "kind_of_order_is_decided_in_this_method": true, "net_moment_μB_per_formula_unit": 9.75, "dimensions_of_bonding": 3, "is_polar": false, "nearest_neighbours_Å": {"Fe–Fe": 2.5, "Fe–Ni": 2.5, "Ni–Ni": 2.5}, "neighbours": {"Fe1": "4 Fe at 2.50 Å and 8 Ni at 2.50 Å [cuboctahedron]", "Fe2": "12 Fe (4 at 2.50 and 8 at 2.63 Å) [cuboctahedron]", "Fe3": "4 Fe at 2.50 Å and 8 Ni at 2.51 Å [cuboctahedron]", "Fe4": "4 Ni at 2.50 Å and 8 Fe (4 at 2.50 and 4 at 2.63 Å) [cuboctahedron]", "Ni1": "4 Ni at 2.50 Å and 8 Fe (4 at 2.50 and 4 at 2.51 Å) [cuboctahedron]", "Ni2": "8 Fe (4 at 2.50 and 4 at 2.51 Å) and 4 Ni at 2.50 Å [cuboctahedron]"}, "lowest_mixture_of_other_formulas": [{"formula": "FeNi", "space_group": "P4/mmm", "share_of_atoms": 0.743, "formation_energy_eV_per_atom": -0.105, "structure_is_from": "the Materials Project"}, {"formula": "Fe8Ni", "space_group": "I4/mmm", "share_of_atoms": 0.257, "formation_energy_eV_per_atom": -0.044, "structure_is_from": "Alexandria"}], "energy_above_that_mixture_meV_per_atom": 18}, "measured": ["Measured on Fe0.6Ni0.4 (alloy, Fm-3m): saturation moment per atom 1.8 μB (experimental value quoted from Swartzendruber et al.).", "Measured on Fe0.6Ni0.4 (alloy, Fm-3m): saturation moment per atom 1.78 μB (magnetisation)."], "structure": {"cell": {"a": 2.504, "c": 18.058}, "sites": [["Fe", "1a", 0, 0, 0], ["Fe", "1d", 0.5, 0.5, 0.5], ["Fe", "2g", 0, 0, 0.1965], ["Fe", "2g", 0, 0, 0.3924], ["Ni", "2h", 0.5, 0.5, 0.0981], ["Ni", "2h", 0.5, 0.5, 0.2947]], "relaxed_in": "r²SCAN", "before_relaxation": {"source": "a calculated one from the Materials Project", "space_group": "P4/mmm", "cell": {"a": 2.502, "c": 18.177}, "sites": [["Fe", "1a", 0, 0, 0], ["Fe", "1d", 0.5, 0.5, 0.5], ["Fe", "2g", 0, 0, 0.1987], ["Fe", "2g", 0, 0, 0.3956], ["Ni", "2h", 0.5, 0.5, 0.0998], ["Ni", "2h", 0.5, 0.5, 0.2971]]}}, "run_times": {"relaxation_and_ground_state": ["The learned potential PET-OMat, first guess at the structure, which DFT may not use (10 atoms): 9 s on 4 vCPUs (AMD EPYC).", "r²SCAN single point, 12 runs (10 atoms): from 10 s (98 k-points, spin-polarised) to 31 s (784 k-points, spin-polarised) on 4 vCPUs, summing to 4.3 min.", "r²SCAN single point, 16 runs (spin-polarised): from 18 s to 2.1 min (both of those: 20 atoms, 256 k-points, light settings) on 16 vCPUs (AMD EPYC), summing to 11 min.", "r²SCAN relaxation, 5 runs (spin-polarised): from 14 s (10 atoms, 324 k-points, 5 steps) to 2.0 min (20 atoms, 162 k-points, 10 steps) on 16 vCPUs (AMD EPYC), summing to 3.9 min.", "r²SCAN single point (10 atoms, 484 k-points, spin-polarised, light settings): 55 s on 4 vCPUs (AMD EPYC).", "r²SCAN single point, 3 runs (20 atoms, 256 k-points, spin-polarised, light settings): 7.9 to 10 min each on 16 vCPUs (AMD EPYC), summing to 27 min.", "r²SCAN single point with band energies (10 atoms, 784 k-points, bands at 218 k-points, spin-polarised): 21 s on 16 vCPUs (AMD EPYC).", "Together these used 12 vCPU-hours."]}}